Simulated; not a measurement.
{"series": "Ions by the loss of X from Sn(tBu)X3, in the gas", "what_changes": "the ligand X", "about": "These values are gathered from the members' own records, and the series may have further members that aren't given here. A pair of members is compared in the methods that have both. The methods disagree on it if two put it in opposite orders, each by more than any stated margin, and it's otherwise too close to tell if one is within that margin. Signs are counted likewise. A percentage is null where the mean size is within the margin. Agreement between methods doesn't show that they're right.", "quantities": [{"quantity": "the threshold at 0 K of dissociative attachment, with the electron on what is lost, in eV", "methods_and_checks": ["A threshold is the least energy that an electron has to bring for the parts at rest, with no barrier or resonance calculated, and a negative one means that the step gives out energy. Single points in PySCF, in a triple-zeta basis with diffuse functions (quadruple zeta for CCSD(T)), on ωB97X-D3(BJ) structures, with a shared spin–orbit shift and, unless the value is vertical, zero-point energy. A member may never have been made. Each ion has the lowest form that any start reached. Other isomers weren't searched for, and may lie lower. Thresholds of attachment aren't checked against measurements."], "members": [{"member": "e⁻ + SnH3(tBu) → SnH2(tBu) + H⁻ (X = H)", "ωB97M-V": 2.44, "PBE0-D3(BJ)": 2.49, "r²SCAN-D4": 2.39, "B2GP-PLYP-D3(BJ)": 2.61, "CCSD(T)": 2.49}, {"member": "e⁻ + SnMe3(tBu) → SnMe2(tBu) + CH3⁻ (X = Me)", "ωB97M-V": 2.93, "PBE0-D3(BJ)": 2.95, "r²SCAN-D4": 2.79, "B2GP-PLYP-D3(BJ)": 2.96}, {"member": "e⁻ + Sn(tBu)(NMe2)3 → Sn(tBu)(NMe2)2 + NMe2⁻ (X = NMe2, dimethylamido)", "ωB97M-V": 2.02, "PBE0-D3(BJ)": 1.89, "r²SCAN-D4": 1.62, "B2GP-PLYP-D3(BJ)": 2.03}], "agreement": {"margin": 0.05, "all methods": {"on_each_member's_sign": {"agree": 3, "disagree": 0}, "on_each_pair's_order": {"agree": 3, "disagree": 0}}, "PBE0-D3(BJ) against ωB97M-V": {"on_each_member's_sign": {"agree": 3, "disagree": 0}, "on_each_pair's_order": {"agree": 3, "disagree": 0}, "mean_difference": -0.02, "mean_absolute_difference_as_percent_of_the_mean_size": 2.7, "mean_absolute_difference_in_changes_between_members_as_percent_of_their_mean_size": 19.8}, "r²SCAN-D4 against ωB97M-V": {"on_each_member's_sign": {"agree": 3, "disagree": 0}, "on_each_pair's_order": {"agree": 3, "disagree": 0}, "mean_difference": -0.197, "mean_absolute_difference_as_percent_of_the_mean_size": 8.0, "mean_absolute_difference_in_changes_between_members_as_percent_of_their_mean_size": 38.5}, "B2GP-PLYP-D3(BJ) against ωB97M-V": {"on_each_member's_sign": {"agree": 3, "disagree": 0}, "on_each_pair's_order": {"agree": 3, "disagree": 0}, "mean_difference": 0.07, "mean_absolute_difference_as_percent_of_the_mean_size": 2.8, "mean_absolute_difference_in_changes_between_members_as_percent_of_their_mean_size": 17.6}}}, {"quantity": "the threshold at 0 K of dissociative ionisation, in eV", "methods_and_checks": ["A threshold is the least energy that an electron has to bring for the parts at rest, with no barrier or resonance calculated, and a negative one means that the step gives out energy. Single points in PySCF, in a triple-zeta basis with diffuse functions (quadruple zeta for CCSD(T)), on ωB97X-D3(BJ) structures, with a shared spin–orbit shift and, unless the value is vertical, zero-point energy. A member may never have been made. Each ion has the lowest form that any start reached. Other isomers weren't searched for, and may lie lower. The check that follows covers only the members that are marked as within it. On 16 measured thresholds of dissociative ionisation (of halomethanes, three hydrides and three carbonyls), ωB97M-V is off by a mean of 0.25 eV (2.1%), which passes the limit of 3% that was set beforehand, as do its trends."], "members": [{"member": "e⁻ + SnH3(tBu) → SnH2(tBu)⁺ + H + 2 e⁻ (X = H)", "ωB97M-V": 10.03, "PBE0-D3(BJ)": 9.9, "r²SCAN-D4": 10.0, "B2GP-PLYP-D3(BJ)": 9.92, "CCSD(T)": 10.09}, {"member": "e⁻ + SnMe3(tBu) → SnMe2(tBu)⁺ + CH3 + 2 e⁻ (X = Me)", "ωB97M-V": 9.15, "PBE0-D3(BJ)": 9.01, "r²SCAN-D4": 8.9, "B2GP-PLYP-D3(BJ)": 9.05}, {"member": "e⁻ + Sn(tBu)(NMe2)3 → Sn(tBu)(NMe2)2⁺ + NMe2 + 2 e⁻ (X = NMe2, dimethylamido)", "ωB97M-V": 8.44, "PBE0-D3(BJ)": 8.22, "r²SCAN-D4": 8.08, "B2GP-PLYP-D3(BJ)": 8.34}], "agreement": {"margin": 0.05, "all methods": {"on_each_member's_sign": {"agree": 3, "disagree": 0}, "on_each_pair's_order": {"agree": 3, "disagree": 0}}, "PBE0-D3(BJ) against ωB97M-V": {"on_each_member's_sign": {"agree": 3, "disagree": 0}, "on_each_pair's_order": {"agree": 3, "disagree": 0}, "mean_difference": -0.163, "mean_absolute_difference_as_percent_of_the_mean_size": 1.8, "mean_absolute_difference_in_changes_between_members_as_percent_of_their_mean_size": 5.7}, "r²SCAN-D4 against ωB97M-V": {"on_each_member's_sign": {"agree": 3, "disagree": 0}, "on_each_pair's_order": {"agree": 3, "disagree": 0}, "mean_difference": -0.213, "mean_absolute_difference_as_percent_of_the_mean_size": 2.3, "mean_absolute_difference_in_changes_between_members_as_percent_of_their_mean_size": 20.8}, "B2GP-PLYP-D3(BJ) against ωB97M-V": {"on_each_member's_sign": {"agree": 3, "disagree": 0}, "on_each_pair's_order": {"agree": 3, "disagree": 0}, "mean_difference": -0.103, "mean_absolute_difference_as_percent_of_the_mean_size": 1.1, "mean_absolute_difference_in_changes_between_members_as_percent_of_their_mean_size": 0.6}}}, {"quantity": "the threshold at 0 K of dissociative attachment, with the electron on what remains, in eV", "methods_and_checks": ["A threshold is the least energy that an electron has to bring for the parts at rest, with no barrier or resonance calculated, and a negative one means that the step gives out energy. Single points in PySCF, in a triple-zeta basis with diffuse functions (quadruple zeta for CCSD(T)), on ωB97X-D3(BJ) structures, with a shared spin–orbit shift and, unless the value is vertical, zero-point energy. A member may never have been made. Each ion has the lowest form that any start reached. Other isomers weren't searched for, and may lie lower. Thresholds of attachment aren't checked against measurements."], "members": [{"member": "e⁻ + SnH3(tBu) → SnH2(tBu)⁻ + H (X = H)", "ωB97M-V": 1.36, "PBE0-D3(BJ)": 1.31, "r²SCAN-D4": 1.27, "B2GP-PLYP-D3(BJ)": 1.31, "CCSD(T)": 1.32}, {"member": "e⁻ + SnMe3(tBu) → SnMe2(tBu)⁻ + CH3 (X = Me)", "ωB97M-V": 1.31, "PBE0-D3(BJ)": 1.3, "r²SCAN-D4": 1.05, "B2GP-PLYP-D3(BJ)": 1.24}, {"member": "e⁻ + Sn(tBu)(NMe2)3 → Sn(tBu)(NMe2)2⁻ + NMe2 (X = NMe2, dimethylamido)", "ωB97M-V": 0.44, "PBE0-D3(BJ)": 0.4, "r²SCAN-D4": 0.14, "B2GP-PLYP-D3(BJ)": 0.51}], "agreement": {"margin": 0.05, "all methods": {"on_each_member's_sign": {"agree": 3, "disagree": 0}, "on_each_pair's_order": {"agree": 2, "disagree": 0, "too_close_to_tell": 1}}, "PBE0-D3(BJ) against ωB97M-V": {"on_each_member's_sign": {"agree": 3, "disagree": 0}, "on_each_pair's_order": {"agree": 2, "disagree": 0, "too_close_to_tell": 1}, "mean_difference": -0.0333, "mean_absolute_difference_as_percent_of_the_mean_size": 3.2, "mean_absolute_difference_in_changes_between_members_as_percent_of_their_mean_size": 4.3}, "r²SCAN-D4 against ωB97M-V": {"on_each_member's_sign": {"agree": 3, "disagree": 0}, "on_each_pair's_order": {"agree": 2, "disagree": 0, "too_close_to_tell": 1}, "mean_difference": -0.217, "mean_absolute_difference_as_percent_of_the_mean_size": 20.9, "mean_absolute_difference_in_changes_between_members_as_percent_of_their_mean_size": 22.8}, "B2GP-PLYP-D3(BJ) against ωB97M-V": {"on_each_member's_sign": {"agree": 3, "disagree": 0}, "on_each_pair's_order": {"agree": 2, "disagree": 0, "too_close_to_tell": 1}, "mean_difference": -0.0167, "mean_absolute_difference_as_percent_of_the_mean_size": 6.1, "mean_absolute_difference_in_changes_between_members_as_percent_of_their_mean_size": 15.2}}}]}